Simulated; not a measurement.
{"material": "monolayer MoS₂ on Pb(100)", "family": "contacts to monolayer semiconductors", "design": {"channel": "MoS2", "contact": "Pb", "face": "(100)"}, "system": "monolayer MoS₂ on Pb(100)", "channel": "MoS₂", "contact": "Pb", "contact_structure": "fcc", "contact_face": "(100)", "method": "One unstrained sheet on a slab of the contact, relaxed in r²SCAN+rVV10 by our DFT code, with 0.1 eV of Gaussian smearing, from a structure that the learned potential PET-MAD had chosen and relaxed. The free sheet's HSE06 band edges, with spin–orbit shifts from r²SCAN in VASP, are placed by the electrostatic potential at the sheet's innermost atoms. The values are the cells' weighted mean.", "check_against_measurements": {"summary": "Against published spectra of 18 monolayers on clean conductors (such as those of Bruix et al.), hole barriers were 0.20 eV off (root mean square, and 0.64 at worst), and the change from one channel to another 0.13 eV off, while three monolayer transistors' electron barriers (Xing et al. and Liu et al.) were 0.16 to 0.63 eV under the calculated ones. The change from one contact to another is much less sure: in those spectra it was 0.23 eV off, no better than predicting no change (0.20), and in devices, mostly of thicker flakes that were calculated as one sheet, it was 0.34 eV off against 0.42, a gain that rests on one laboratory's series, with only 5 of 14 large calculated changes measured at half their size or more. One more measured contact gave no result, as its relaxation didn't settle. A later comparison, with one spectrum each of MoSSe, WSSe, PtTe₂, phosphorene, arsenene and PbI₂ (such as that of Sakano et al.), was worse: their hole barriers were 0.38 eV off (0.73 for phosphorene), and a change of channel 0.41 eV, against 0.73 for predicting none. Beyond those, only the dichalcogenides of Mo and W, PtSe₂, InSe and GaSe were compared. The other properties, the metallic compounds and most of the other contacts weren't.", "properties": {"electron barrier": {"bar": "missed, with an error of 0.23 eV in a change of contact in spectra, against 0.20 for predicting no change, though it met the bar in devices and, over all the spectra, for a change of channel", "least_change_taken_as_resolved": "0.45 eV"}, "hole barrier": {"bar": "missed, with an error of 0.23 eV in a change of contact in spectra, against 0.20 for predicting no change, though it met the bar in devices and, over all the spectra, for a change of channel", "least_change_taken_as_resolved": "0.45 eV"}}, "failed": {"a barrier's change between two contacts, against spectra": "an error in a change of 0.23 eV, against a bar of 0.40 and 0.20 for predicting no change, though it beat that against devices"}}, "limits": "This is an ideal, clean and static contact to an undoped sheet, unlike a metal that is evaporated straight onto one. The free sheet's edges are moved rigidly, which leaves out the contact's screening of the gap and the mixing of their states. Barriers read from transistors can be far lower. Only pure Fe, Co and Ni have spin, and no charge density wave is looked for, though a contact's free top layer can relax into one. The sheet can shift one thin slab's work function by up to about 0.3 eV.", "definitions": "The electron barrier is the sheet's conduction edge less the Fermi level, and the hole barrier the Fermi level less its valence edge. The spacing is between the two facing planes of atoms. The work of separation parts the two without letting either relax.", "free_sheet": {"structure": "2H", "lattice_A": [3.172, 3.172], "ionisation_energy_eV": 6.305, "electron_affinity_eV": 4.228}, "values": {"electron_barrier_eV": 0.315, "hole_barrier_eV": 1.763, "work_function_of_slab_underside_eV": 3.97, "vacuum_level_change_on_adding_sheet_eV": 0.59, "rigid_work_of_separation_J_per_m2": 0.386, "spacing_between_outer_planes_A": 3.207}, "cells": [{"contact_thickness": "4 planes", "contact_strains": [0.0125, 0.0021], "area_A2": 174.3, "weight": 0.5, "values": {"electron_barrier_eV": 0.305, "hole_barrier_eV": 1.773, "work_function_of_slab_underside_eV": 4.031, "vacuum_level_change_on_adding_sheet_eV": 0.517, "rigid_work_of_separation_J_per_m2": 0.362, "spacing_between_outer_planes_A": 3.239}, "largest_force_eV_per_A": 0.014, "structure_from_learned_potential": {"cell_A": [[-12.689, 0.0, 0.0], [4.758, -13.736, 0.0], [0.0, 0.0, 27.819]], "symbols": ["Mo", "S", "S", "Mo", "S", "S", "Mo", "S", "S", "Mo", "S", "S", "Mo", "S", "S", "Mo", "S", "S", "Mo", "S", "S", "Mo", "S", "S", "Mo", "S", "S", "Mo", "S", "S", "Mo", "S", "S", "Mo", "S", "S", "Mo", "S", "S", "Mo", "S", "S", "Mo", "S", "S", "Mo", "S", "S", "Mo", "S", "S", "Mo", "S", "S", "Mo", "S", "S", "Mo", "S", "S", "Pb", "Pb", "Pb", "Pb", "Pb", "Pb", "Pb", "Pb", "Pb", "Pb", "Pb", "Pb", "Pb", "Pb", "Pb", "Pb", "Pb", "Pb", "Pb", "Pb", "Pb", "Pb", "Pb", "Pb", "Pb", "Pb", "Pb", "Pb", "Pb", "Pb", "Pb", "Pb", "Pb", "Pb", "Pb", "Pb", "Pb", "Pb", "Pb", "Pb", "Pb", "Pb", "Pb", "Pb", "Pb", "Pb", "Pb", "Pb", "Pb", "Pb", "Pb", "Pb", "Pb", "Pb", "Pb", "Pb"], "positions_A": [[-6.968, -11.532, 19.256], [-6.963, -9.696, 20.81], [-6.969, -9.703, 17.702], [-8.552, -8.784, 19.255], [-8.549, -6.95, 20.812], [-8.553, -6.953, 17.703], [-10.138, -6.035, 19.257], [-10.136, -4.203, 20.816], [-10.138, -4.204, 17.705], [-11.723, -3.287, 19.26], [-11.724, -1.455, 20.819], [-11.724, -1.456, 17.707], [-3.794, -11.528, 19.245], [-3.795, -9.695, 20.801], [-3.798, -9.696, 17.686], [-5.381, -8.781, 19.244], [-5.378, -6.949, 20.801], [-5.384, -6.948, 17.688], [-6.966, -6.035, 19.247], [-6.963, -4.203, 20.805], [-6.97, -4.202, 17.695], [-8.552, -3.289, 19.253], [-8.549, -1.455, 20.809], [-8.557, -1.458, 17.702], [-10.14, -0.543, 19.256], [-10.135, 1.293, 20.81], [-10.142, 1.286, 17.704], [-0.623, -11.529, 19.244], [-0.627, -9.698, 20.804], [-0.615, -9.698, 17.69], [-2.208, -8.782, 19.24], [-2.212, -6.952, 20.801], [-2.201, -6.95, 17.686], [-3.793, -6.034, 19.24], [-3.796, -4.205, 20.802], [-3.788, -4.201, 17.687], [-5.379, -3.287, 19.242], [-5.382, -1.456, 20.803], [-5.379, -1.453, 17.688], [-6.966, -0.539, 19.245], [-6.968, 1.293, 20.803], [-6.969, 1.294, 17.688], [2.551, -11.528, 19.257], [2.548, -9.695, 20.814], [2.552, -9.694, 17.704], [0.964, -8.78, 19.252], [0.961, -6.949, 20.812], [0.968, -6.944, 17.703], [-0.622, -6.033, 19.25], [-0.627, -4.204, 20.812], [-0.617, -4.195, 17.704], [-2.209, -3.286, 19.25], [-2.214, -1.456, 20.811], [-2.202, -1.45, 17.702], [-3.795, -0.54, 19.248], [-3.8, 1.291, 20.808], [-3.788, 1.294, 17.697], [-0.621, -0.539, 19.26], [-0.622, 1.294, 20.818], [-0.621, 1.292, 17.705], [0.004, 0.007, 14.398], [-2.954, -1.962, 14.395], [-1.032, -4.897, 14.394], [0.895, -7.838, 14.392], [2.835, -10.778, 14.397], [-7.812, -0.988, 14.389], [-5.889, -3.939, 14.394], [-3.957, -6.88, 14.395], [-2.035, -9.822, 14.398], [-0.111, -12.759, 14.4], [-10.762, -2.946, 14.397], [-8.837, -5.897, 14.398], [-6.906, -8.836, 14.395], [-4.981, -11.781, 14.393], [-7.421, -11.284, 12.054], [2.323, -13.246, 12.054], [-0.51, -2.453, 12.054], [1.416, -5.396, 12.054], [-9.347, -8.34, 12.054], [-2.549, -12.265, 12.054], [-5.382, -1.472, 12.054], [-3.456, -4.415, 12.054], [-1.53, -7.359, 12.054], [0.396, -10.302, 12.054], [-10.253, -0.491, 12.054], [-8.327, -3.434, 12.054], [-6.401, -6.378, 12.054], [-4.475, -9.321, 12.054], [-6.911, -8.831, 9.313], [2.832, -10.793, 9.313], [0.0, 0.0, 9.313], [-10.763, -2.944, 9.313], [-8.837, -5.887, 9.313], [-2.039, -9.812, 9.313], [-0.113, -12.755, 9.313], [-2.946, -1.962, 9.313], [-1.02, -4.906, 9.313], [0.906, -7.849, 9.313], [-4.985, -11.774, 9.313], [-7.817, -0.981, 9.313], [-5.891, -3.925, 9.313], [-3.965, -6.868, 9.313], [-6.401, -6.378, 7.0], [-9.347, -8.34, 7.0], [-7.421, -11.284, 7.0], [-10.253, -0.491, 7.0], [-8.327, -3.434, 7.0], [-1.53, -7.359, 7.0], [0.396, -10.302, 7.0], [2.323, -13.246, 7.0], [-0.51, -2.453, 7.0], [1.416, -5.396, 7.0], [-4.475, -9.321, 7.0], [-2.549, -12.265, 7.0], [-5.382, -1.472, 7.0], [-3.456, -4.415, 7.0]]}, "structure_after_dft": {"cell_A": [[-12.689, 0.0, 0.0], [4.758, -13.736, 0.0], [0.0, 0.0, 27.819]], "symbols": ["Mo", "S", "S", "Mo", "S", "S", "Mo", "S", "S", "Mo", "S", "S", "Mo", "S", "S", "Mo", "S", "S", "Mo", "S", "S", "Mo", "S", "S", "Mo", "S", "S", "Mo", "S", "S", "Mo", "S", "S", "Mo", "S", "S", "Mo", "S", "S", "Mo", "S", "S", "Mo", "S", "S", "Mo", "S", "S", "Mo", "S", "S", "Mo", "S", "S", "Mo", "S", "S", "Mo", "S", "S", "Pb", "Pb", "Pb", "Pb", "Pb", "Pb", "Pb", "Pb", "Pb", "Pb", "Pb", "Pb", "Pb", "Pb", "Pb", "Pb", "Pb", "Pb", "Pb", "Pb", "Pb", "Pb", "Pb", "Pb", "Pb", "Pb", "Pb", "Pb", "Pb", "Pb", "Pb", "Pb", "Pb", "Pb", "Pb", "Pb", "Pb", "Pb", "Pb", "Pb", "Pb", "Pb", "Pb", "Pb", "Pb", "Pb", "Pb", "Pb", "Pb", "Pb", "Pb", "Pb", "Pb", "Pb", "Pb", "Pb"], "positions_A": [[-6.962, -11.529, 19.2], [-6.954, -9.694, 20.751], [-6.972, -9.705, 17.638], [-8.548, -8.781, 19.201], [-8.543, -6.947, 20.753], [-8.554, -6.956, 17.637], [-10.134, -6.032, 19.201], [-10.133, -4.2, 20.755], [-10.138, -4.205, 17.636], [-11.72, -3.284, 19.2], [-11.723, -1.453, 20.756], [-11.722, -1.454, 17.636], [-3.792, -11.528, 19.17], [-3.786, -9.695, 20.723], [-3.799, -9.698, 17.602], [-5.378, -8.78, 19.176], [-5.369, -6.947, 20.729], [-5.388, -6.952, 17.61], [-6.964, -6.033, 19.184], [-6.954, -4.199, 20.736], [-6.977, -4.206, 17.62], [-8.55, -3.287, 19.191], [-8.539, -1.452, 20.742], [-8.563, -1.461, 17.629], [-10.136, -0.54, 19.197], [-10.125, 1.296, 20.748], [-10.147, 1.284, 17.635], [-0.619, -11.526, 19.164], [-0.629, -9.699, 20.725], [-0.608, -9.691, 17.607], [-2.205, -8.78, 19.161], [-2.213, -6.952, 20.721], [-2.198, -6.945, 17.6], [-3.792, -6.033, 19.161], [-3.796, -4.204, 20.719], [-3.788, -4.199, 17.597], [-5.378, -3.286, 19.162], [-5.378, -1.456, 20.719], [-5.378, -1.453, 17.595], [-6.964, -0.539, 19.166], [-6.961, 1.293, 20.72], [-6.967, 1.292, 17.597], [2.553, -11.524, 19.193], [2.546, -9.694, 20.752], [2.558, -9.689, 17.636], [0.966, -8.776, 19.188], [0.958, -6.948, 20.748], [0.975, -6.939, 17.635], [-0.62, -6.029, 19.182], [-0.63, -4.201, 20.743], [-0.608, -4.192, 17.631], [-2.206, -3.282, 19.175], [-2.216, -1.455, 20.737], [-2.192, -1.446, 17.624], [-3.792, -0.536, 19.169], [-3.802, 1.291, 20.731], [-3.778, 1.3, 17.616], [-0.618, -0.535, 19.197], [-0.623, 1.295, 20.755], [-0.617, 1.297, 17.636], [-0.0, -0.0, 14.383], [-2.963, -1.974, 14.382], [-1.035, -4.915, 14.376], [0.897, -7.856, 14.376], [2.829, -10.797, 14.379], [-7.801, -0.971, 14.378], [-5.873, -3.922, 14.384], [-3.954, -6.874, 14.39], [-2.041, -9.824, 14.393], [-0.127, -12.769, 14.389], [-10.763, -2.939, 14.384], [-8.836, -5.876, 14.381], [-6.907, -8.816, 14.376], [-4.974, -11.759, 14.374], [-7.421, -11.284, 12.081], [2.323, -13.246, 12.081], [-0.51, -2.453, 12.081], [1.416, -5.396, 12.081], [-9.347, -8.34, 12.081], [-2.549, -12.265, 12.081], [-5.382, -1.472, 12.081], [-3.456, -4.415, 12.081], [-1.53, -7.359, 12.081], [0.396, -10.302, 12.081], [-10.253, -0.491, 12.081], [-8.327, -3.434, 12.081], [-6.401, -6.378, 12.081], [-4.475, -9.321, 12.081], [-6.911, -8.831, 9.443], [2.832, -10.793, 9.443], [0.0, 0.0, 9.443], [-10.763, -2.944, 9.443], [-8.837, -5.887, 9.443], [-2.039, -9.812, 9.443], [-0.113, -12.755, 9.443], [-2.946, -1.962, 9.443], [-1.02, -4.906, 9.443], [0.906, -7.849, 9.443], [-4.985, -11.774, 9.443], [-7.817, -0.981, 9.443], [-5.891, -3.925, 9.443], [-3.965, -6.868, 9.443], [-6.401, -6.378, 7.173], [-9.347, -8.34, 7.173], [-7.421, -11.284, 7.173], [-10.253, -0.491, 7.173], [-8.327, -3.434, 7.173], [-1.53, -7.359, 7.173], [0.396, -10.302, 7.173], [2.323, -13.246, 7.173], [-0.51, -2.453, 7.173], [1.416, -5.396, 7.173], [-4.475, -9.321, 7.173], [-2.549, -12.265, 7.173], [-5.382, -1.472, 7.173], [-3.456, -4.415, 7.173]]}}, {"contact_thickness": "5 planes", "contact_strains": [0.0125, 0.0021], "area_A2": 174.3, "weight": 0.5, "values": {"electron_barrier_eV": 0.325, "hole_barrier_eV": 1.753, "work_function_of_slab_underside_eV": 3.91, "vacuum_level_change_on_adding_sheet_eV": 0.662, "rigid_work_of_separation_J_per_m2": 0.409, "spacing_between_outer_planes_A": 3.175}, "largest_force_eV_per_A": 0.019, "structure_from_learned_potential": {"cell_A": [[-12.689, 0.0, 0.0], [4.758, -13.736, 0.0], [0.0, 0.0, 30.152]], "symbols": ["Mo", "S", "S", "Mo", "S", "S", "Mo", "S", "S", "Mo", "S", "S", "Mo", "S", "S", "Mo", "S", "S", "Mo", "S", "S", "Mo", "S", "S", "Mo", "S", "S", "Mo", "S", "S", "Mo", "S", "S", "Mo", "S", "S", "Mo", "S", "S", "Mo", "S", "S", "Mo", "S", "S", "Mo", "S", "S", "Mo", "S", "S", "Mo", "S", "S", "Mo", "S", "S", "Mo", "S", "S", "Pb", "Pb", "Pb", "Pb", "Pb", "Pb", "Pb", "Pb", "Pb", "Pb", "Pb", "Pb", "Pb", "Pb", "Pb", "Pb", "Pb", "Pb", "Pb", "Pb", "Pb", "Pb", "Pb", "Pb", "Pb", "Pb", "Pb", "Pb", "Pb", "Pb", "Pb", "Pb", "Pb", "Pb", "Pb", "Pb", "Pb", "Pb", "Pb", "Pb", "Pb", "Pb", "Pb", "Pb", "Pb", "Pb", "Pb", "Pb", "Pb", "Pb", "Pb", "Pb", "Pb", "Pb", "Pb", "Pb", "Pb", "Pb", "Pb", "Pb", "Pb", "Pb", "Pb", "Pb", "Pb", "Pb", "Pb", "Pb", "Pb", "Pb"], "positions_A": [[-6.975, -11.539, 21.587], [-6.971, -9.704, 23.144], [-6.973, -9.706, 20.036], [-8.56, -8.79, 21.588], [-8.556, -6.958, 23.145], [-8.559, -6.957, 20.035], [-10.145, -6.041, 21.59], [-10.142, -4.21, 23.15], [-10.145, -4.21, 20.036], [-11.73, -3.293, 21.593], [-11.73, -1.462, 23.152], [-11.73, -1.463, 20.037], [-3.8, -11.535, 21.584], [-3.802, -9.702, 23.141], [-3.802, -9.703, 20.024], [-5.386, -8.788, 21.581], [-5.387, -6.956, 23.14], [-5.387, -6.955, 20.024], [-6.972, -6.042, 21.582], [-6.972, -4.211, 23.142], [-6.973, -4.208, 20.03], [-8.559, -3.296, 21.585], [-8.558, -1.463, 23.144], [-8.559, -1.462, 20.035], [-10.147, -0.55, 21.588], [-10.144, 1.285, 23.145], [-10.145, 1.283, 20.038], [-0.63, -11.537, 21.584], [-0.632, -9.706, 23.143], [-0.625, -9.707, 20.028], [-2.215, -8.789, 21.581], [-2.218, -6.959, 23.142], [-2.209, -6.958, 20.025], [-3.8, -6.041, 21.581], [-3.803, -4.212, 23.143], [-3.797, -4.209, 20.027], [-5.386, -3.293, 21.583], [-5.389, -1.463, 23.144], [-5.386, -1.461, 20.028], [-6.972, -0.545, 21.584], [-6.975, 1.286, 23.144], [-6.974, 1.286, 20.027], [2.544, -11.537, 21.59], [2.543, -9.703, 23.149], [2.545, -9.704, 20.036], [0.957, -8.79, 21.588], [0.956, -6.957, 23.148], [0.959, -6.954, 20.038], [-0.63, -6.043, 21.588], [-0.632, -4.21, 23.149], [-0.627, -4.206, 20.04], [-2.217, -3.295, 21.588], [-2.219, -1.463, 23.147], [-2.213, -1.461, 20.038], [-3.803, -0.548, 21.586], [-3.805, 1.284, 23.146], [-3.8, 1.284, 20.034], [-0.627, -0.547, 21.592], [-0.628, 1.286, 23.151], [-0.627, 1.284, 20.036], [0.006, 0.016, 16.822], [-2.948, -1.942, 16.832], [-1.029, -4.86, 16.836], [0.89, -7.793, 16.832], [2.828, -10.744, 16.828], [-7.821, -1.004, 16.826], [-5.899, -3.945, 16.826], [-3.959, -6.883, 16.823], [-2.03, -9.821, 16.825], [-0.099, -12.751, 16.832], [-10.75, -2.962, 16.824], [-8.822, -5.934, 16.832], [-6.901, -8.878, 16.833], [-4.987, -11.812, 16.832], [-7.421, -11.284, 14.423], [2.323, -13.246, 14.423], [-0.51, -2.453, 14.423], [1.416, -5.396, 14.423], [-9.347, -8.34, 14.423], [-2.549, -12.265, 14.423], [-5.382, -1.472, 14.423], [-3.456, -4.415, 14.423], [-1.53, -7.359, 14.423], [0.396, -10.302, 14.423], [-10.253, -0.491, 14.423], [-8.327, -3.434, 14.423], [-6.401, -6.378, 14.423], [-4.475, -9.321, 14.423], [-6.911, -8.831, 11.926], [2.832, -10.793, 11.926], [0.0, 0.0, 11.926], [-10.763, -2.944, 11.926], [-8.837, -5.887, 11.926], [-2.039, -9.812, 11.926], [-0.113, -12.755, 11.926], [-2.946, -1.962, 11.926], [-1.02, -4.906, 11.926], [0.906, -7.849, 11.926], [-4.985, -11.774, 11.926], [-7.817, -0.981, 11.926], [-5.891, -3.925, 11.926], [-3.965, -6.868, 11.926], [-6.401, -6.378, 9.343], [-9.347, -8.34, 9.343], [-7.421, -11.284, 9.343], [-10.253, -0.491, 9.343], [-8.327, -3.434, 9.343], [-1.53, -7.359, 9.343], [0.396, -10.302, 9.343], [2.323, -13.246, 9.343], [-0.51, -2.453, 9.343], [1.416, -5.396, 9.343], [-4.475, -9.321, 9.343], [-2.549, -12.265, 9.343], [-5.382, -1.472, 9.343], [-3.456, -4.415, 9.343], [-5.891, -3.925, 7.0], [-8.837, -5.887, 7.0], [-6.911, -8.831, 7.0], [-4.985, -11.774, 7.0], [-7.817, -0.981, 7.0], [-1.02, -4.906, 7.0], [0.906, -7.849, 7.0], [2.832, -10.793, 7.0], [0.0, 0.0, 7.0], [-10.763, -2.944, 7.0], [-3.965, -6.868, 7.0], [-2.039, -9.812, 7.0], [-0.113, -12.755, 7.0], [-2.946, -1.962, 7.0]]}, "structure_after_dft": {"cell_A": [[-12.689, 0.0, 0.0], [4.758, -13.736, 0.0], [0.0, 0.0, 30.152]], "symbols": ["Mo", "S", "S", "Mo", "S", "S", "Mo", "S", "S", "Mo", "S", "S", "Mo", "S", "S", "Mo", "S", "S", "Mo", "S", "S", "Mo", "S", "S", "Mo", "S", "S", "Mo", "S", "S", "Mo", "S", "S", "Mo", "S", "S", "Mo", "S", "S", "Mo", "S", "S", "Mo", "S", "S", "Mo", "S", "S", "Mo", "S", "S", "Mo", "S", "S", "Mo", "S", "S", "Mo", "S", "S", "Pb", "Pb", "Pb", "Pb", "Pb", "Pb", "Pb", "Pb", "Pb", "Pb", "Pb", "Pb", "Pb", "Pb", "Pb", "Pb", "Pb", "Pb", "Pb", "Pb", "Pb", "Pb", "Pb", "Pb", "Pb", "Pb", "Pb", "Pb", "Pb", "Pb", "Pb", "Pb", "Pb", "Pb", "Pb", "Pb", "Pb", "Pb", "Pb", "Pb", "Pb", "Pb", "Pb", "Pb", "Pb", "Pb", "Pb", "Pb", "Pb", "Pb", "Pb", "Pb", "Pb", "Pb", "Pb", "Pb", "Pb", "Pb", "Pb", "Pb", "Pb", "Pb", "Pb", "Pb", "Pb", "Pb", "Pb", "Pb", "Pb", "Pb"], "positions_A": [[-6.972, -11.537, 21.54], [-6.964, -9.702, 23.092], [-6.976, -9.709, 19.978], [-8.557, -8.788, 21.541], [-8.552, -6.955, 23.095], [-8.56, -6.96, 19.976], [-10.142, -6.039, 21.542], [-10.14, -4.208, 23.097], [-10.145, -4.211, 19.975], [-11.727, -3.291, 21.542], [-11.729, -1.46, 23.098], [-11.73, -1.462, 19.974], [-3.796, -11.534, 21.522], [-3.795, -9.703, 23.078], [-3.802, -9.704, 19.953], [-5.383, -8.788, 21.526], [-5.38, -6.955, 23.08], [-5.39, -6.957, 19.959], [-6.971, -6.041, 21.53], [-6.965, -4.208, 23.083], [-6.978, -4.211, 19.966], [-8.558, -3.295, 21.534], [-8.55, -1.46, 23.087], [-8.564, -1.465, 19.973], [-10.145, -0.548, 21.538], [-10.136, 1.287, 23.09], [-10.149, 1.281, 19.977], [-0.629, -11.534, 21.52], [-0.634, -9.705, 23.08], [-0.62, -9.7, 19.96], [-2.214, -8.787, 21.517], [-2.219, -6.958, 23.078], [-2.209, -6.952, 19.955], [-3.799, -6.039, 21.517], [-3.803, -4.21, 23.077], [-3.797, -4.206, 19.951], [-5.384, -3.292, 21.518], [-5.387, -1.462, 23.077], [-5.385, -1.46, 19.949], [-6.969, -0.544, 21.52], [-6.97, 1.286, 23.076], [-6.972, 1.286, 19.95], [2.547, -11.532, 21.538], [2.542, -9.702, 23.096], [2.547, -9.699, 19.978], [0.959, -8.786, 21.536], [0.955, -6.955, 23.094], [0.963, -6.95, 19.98], [-0.629, -6.039, 21.533], [-0.633, -4.208, 23.091], [-0.621, -4.203, 19.979], [-2.216, -3.292, 21.529], [-2.22, -1.462, 23.087], [-2.206, -1.456, 19.975], [-3.802, -0.545, 21.524], [-3.806, 1.285, 23.083], [-3.792, 1.29, 19.968], [-0.624, -0.543, 21.54], [-0.628, 1.287, 23.098], [-0.626, 1.288, 19.975], [0.005, 0.007, 16.789], [-2.958, -1.962, 16.794], [-1.027, -4.89, 16.791], [0.903, -7.826, 16.788], [2.835, -10.773, 16.787], [-7.809, -0.978, 16.79], [-5.88, -3.93, 16.79], [-3.956, -6.882, 16.794], [-2.041, -9.832, 16.798], [-0.123, -12.768, 16.798], [-10.759, -2.949, 16.793], [-8.837, -5.897, 16.795], [-6.912, -8.835, 16.795], [-4.985, -11.772, 16.793], [-7.421, -11.284, 14.464], [2.323, -13.246, 14.464], [-0.51, -2.453, 14.464], [1.416, -5.396, 14.464], [-9.347, -8.34, 14.464], [-2.549, -12.265, 14.464], [-5.382, -1.472, 14.464], [-3.456, -4.415, 14.464], [-1.53, -7.359, 14.464], [0.396, -10.302, 14.464], [-10.253, -0.491, 14.464], [-8.327, -3.434, 14.464], [-6.401, -6.378, 14.464], [-4.475, -9.321, 14.464], [-6.911, -8.831, 11.975], [2.832, -10.793, 11.975], [0.0, 0.0, 11.975], [-10.763, -2.944, 11.975], [-8.837, -5.887, 11.975], [-2.039, -9.812, 11.975], [-0.113, -12.755, 11.975], [-2.946, -1.962, 11.975], [-1.02, -4.906, 11.975], [0.906, -7.849, 11.975], [-4.985, -11.774, 11.975], [-7.817, -0.981, 11.975], [-5.891, -3.925, 11.975], [-3.965, -6.868, 11.975], [-6.401, -6.378, 9.415], [-9.347, -8.34, 9.415], [-7.421, -11.284, 9.415], [-10.253, -0.491, 9.415], [-8.327, -3.434, 9.415], [-1.53, -7.359, 9.415], [0.396, -10.302, 9.415], [2.323, -13.246, 9.415], [-0.51, -2.453, 9.415], [1.416, -5.396, 9.415], [-4.475, -9.321, 9.415], [-2.549, -12.265, 9.415], [-5.382, -1.472, 9.415], [-3.456, -4.415, 9.415], [-5.891, -3.925, 7.14], [-8.837, -5.887, 7.14], [-6.911, -8.831, 7.14], [-4.985, -11.774, 7.14], [-7.817, -0.981, 7.14], [-1.02, -4.906, 7.14], [0.906, -7.849, 7.14], [2.832, -10.793, 7.14], [0.0, 0.0, 7.14], [-10.763, -2.944, 7.14], [-3.965, -6.868, 7.14], [-2.039, -9.812, 7.14], [-0.113, -12.755, 7.14], [-2.946, -1.962, 7.14]]}}], "run_times": ["starting structure from the learned potential PET-MAD, 2 runs (116 to 130 atoms): 51 to 67 s each on 16 vCPUs (AMD EPYC).", "r²SCAN+rVV10 relaxation in our DFT code, 2 runs (116 to 130 atoms): 561 to 614 s each on 60 vCPUs (AMD EPYC).", "r²SCAN+rVV10 single point in our DFT code, 2 runs (116 to 130 atoms): 127 to 168 s each on 60 vCPUs (AMD EPYC).", "r²SCAN+rVV10 single points on the whole and its two parts in our DFT code (116 atoms): 129 s on 60 vCPUs (AMD EPYC).", "r²SCAN+rVV10 single points on the whole and its two parts in our DFT code (130 atoms): 292 s on 60 vCPUs (AMD EPYC)."]}